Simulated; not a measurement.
{"formula": "AgMgAsO4", "space_group": "I-4", "property": "point defect", "of": {"defect": "Cr on Mg's site"}, "method": {"name": "HSE06 supercell at one k-point, with the atoms held where r²SCAN left them after a search in PBEsol, and corrected for its size", "program": "VASP 6.6.1, with our DFT code for the band gap and the permittivities, and pydefect 0.10.1 for the correction", "known_error": "Twelve levels of V to Ni in five semiconductors, none an oxide or halide, lay 0.2 eV too near the valence band on average and up to 0.75."}, "notes": ["Charges from +4 to 0 were calculated, in a supercell of 56 atoms whose images lie 10.5 Å apart. There, at one mean-value k-point, away from Γ, VASP relaxed 25 defect structures with PBEsol, and then, with r²SCAN, the best at each charge that the defect held. A relaxation stops, often at its first step in the second functional, once it is predicted to gain under 4 meV more in the first or 8 meV in the second, and that gain is counted. One that runs out of steps may have up to 50 meV left. The size correction (after Kumagai and Oba) uses a static permittivity of 5.5 to 7.8 by axis.", "VASP then ran HSE06 on four of the defect's structures and on the perfect cell, with the atoms held. Those are the states that were stable in r²SCAN or might become so, with any other spin that lay lowest in PBEsol but that neither of the two could hold, and the hybrid hasn't tested any other charge. The valence-band top is the perfect cell's highest level, moved by r²SCAN's step from its k-point to the true top, and the gap of 3.5 eV is HSE06's by our DFT code.", "Only the nearest neighbours are listed, so longer bonds may be left out.", "The remaining notes are on the crystal's structure and ground state.", "r²SCAN puts Cu's and Ag's filled d levels too high, so such a compound's gap is typically 0.8 to 1.5 eV too narrow, and can close."], "caution": "Some of these results are doubtful; see the notes after them.", "structure": {"cell": {"a": 5.25, "c": 7.857}, "sites": [["Ag", "2a", 0, 0, 0], ["Mg", "2b", 0, 0, 0.5], ["As", "2c", 0, 0.5, 0.25], ["O", "8g", 0.1494, 0.2806, 0.3713]], "relaxed_in": "r²SCAN", "starting_structure": "a calculated one from the Alexandria database"}, "values": {"host_band_gap_eV": 3.52, "stable_charges": [2, 1, 0], "further_charges_may_be_stable": true, "transition_levels": [{"charges": "+2/+1", "above_valence_band_eV": 0.25, "below_conduction_band_eV": 3.26}, {"charges": "+1/0", "above_valence_band_eV": 2.08, "below_conduction_band_eV": 1.44}]}, "ground_state": {"method": "r²SCAN", "program": "our DFT code", "energy_above_hull_meV_per_atom": 55, "magnetic_order": "none"}, "notes_on_the_results": {"notes": ["As the Fermi level rises through the gap, the defect's charge goes from +2 to +1, then 0. (+2/+1) lies 0.25 eV above the valence-band top and 3.26 eV below the conduction-band bottom. (+1/0) lies 2.08 eV above the valence-band top and 1.44 eV below the conduction-band bottom. No negative state was found to be stable in the gap.", "Counting from the valence-band top, the study from r²SCAN's energies, in the same gap, has (+2/+1) at 0.71 eV; (+1/0) at 2.35 eV.", "At a charge of +2, with two unpaired electrons and 96% of the atoms' spin on one Cr, it has 4 O at 1.79 Å, where Mg had 4 O at 1.95 Å. At a charge of +1, with three unpaired electrons and 96% of the atoms' spin on one Cr, it has 4 O at 1.87 to 1.92 Å, where Mg had 4 O at 1.95 Å. At a charge of 0, with four unpaired electrons and 98% of the atoms' spin on one Cr, it has 4 O at 2.00 Å, where Mg had 4 O at 1.95 Å.", "At a charge of +4 the run of a structure that isn't among the stable ones in r²SCAN didn't finish soundly, and is left out.", "Where Cr has a partly filled d or f shell, its levels are less sure, since its structures and spins come from semilocal functionals, and a hybrid too can misplace such a shell. No run was made at a negative charge, since the search stops where PBEsol shows no level of the defect's own for more electrons, so such a state isn't ruled out. That near the valence-band top, and at so high a charge, (+2/+1) may not lie in the gap at all, given the error of the correction for the cell's size.", "In the study in r²SCAN, the last hole at a charge of +2 is bound hardly more deeply, if at all, than one that traps itself in the perfect crystal, which gains 0.86 eV with its self-interaction avoided. So it may belong or pass to the host, and that charge may not be stable. HSE06 often makes so wide a gap too narrow, by a few tenths of an eV or, in the widest, by over 2 eV, so levels may lie further from one edge or both than is given, and one just inside the true gap may be missed."]}, "run_times": {"this_property": ["Our DFT code, r²SCAN single point (7 atoms, 72 k-points): 6 s on 4 vCPUs (AMD EPYC).", "Our DFT code, HSE06 single point with band energies (7 atoms, 5×5×5 k-mesh, bands at 1 k-point): 24 s on 16 vCPUs (AMD EPYC).", "Our DFT code, r²SCAN single point with band energies (7 atoms, 6×6×6 k-mesh, bands at 4 k-points): 8 s on 4 vCPUs (AMD EPYC).", "Our DFT code, r²SCAN DFPT Γ-point phonons, permittivity and Born charges with their ground state (7 atoms, 5×5×5 k-mesh, further k-points of its own for the field's response): 15 s on 16 vCPUs (AMD EPYC).", "pydefect, finite-size charge corrections, 27 runs: 2 to 4 s each on 4 vCPUs, summing to 59 s.", "Its runs, timed or not, include those on the perfect crystal, and the semilocal search for the defect's structures."]}}